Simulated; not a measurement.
{"formula": "V4O7F5", "space_group": "P1", "property": "relaxed structure and formation energy", "method": {"name": "r²SCAN+U (U = 1 eV on V)", "program": "dft", "known_error": "On oxides and halides with a U in our tests, it missed measured formation enthalpies by 0.03 eV per atom and volumes by 1% on average. Its competing phases and elements may have used any of our builds. Put on one zero, their energies agreed within 0.13 meV per atom in nine of ten, but about one magnetic run in fifty ended in another state."}, "notes": ["A learned potential took the relaxation's first steps, and DFT finished it. No distortion of lower symmetry was looked for, except any that an order of spins or orbitals brings, so the crystal may be unstable against one.", "The hull is built from a list of measured and predicted phases of these elements, in the same method. Most of those were relaxed by a learned potential and then loosely by DFT, which in a few left the potential's cell as it was.", "The energies of the metals with a U, and of O₂, F₂ and Cl₂, each have a shift that is fitted to measured formation enthalpies.", "In our tests on fluorides of Cr and Co, the method favoured the metal's higher valence by about 0.2 eV per metal atom, which bears on the energy above the hull.", "A label such as V1 counts that element's sites, in the structure's order.", "The formation energy is relative to V's fitted energy, O₂'s fitted energy and F₂'s fitted energy.", "Its gap is called direct or indirect in the zone of the magnetic cell, which is twice as large as the crystal's primitive cell and folds its bands.", "In our tests on six oxides and oxyhalides of Ti or V with one d electron, the gap in r²SCAN with a U was 0.1 to 0.7 eV too narrow in three, but about 0.8 too wide in the three whose measured gaps are only 0.1 to 0.2 eV.", "r²SCAN+U can choose the wrong magnetic order, or give one to a crystal that really has none.", "A U can give moments to a compound with one d electron that really has none, as it does the metal SrVO₃, and VO₂, whose ions really pair."], "caution": "Some of these results are doubtful; see the notes after them.", "structure": {"cell": {"a": 5.078, "b": 5.23, "c": 8.812, "alpha": 105.98, "beta": 90.01, "gamma": 118.62}, "sites": [["V", "1a", 0, 0, 0], ["V", "1a", 0.2097, 0.4988, 0.7867], ["V", "1a", 0.4952, -0.0051, 0.5065], ["V", "1a", 0.7622, 0.5656, 0.2662], ["O", "1a", 0.1875, 0.8014, 0.3729], ["O", "1a", 0.198, 0.8123, 0.9438], ["O", "1a", 0.2257, 0.3126, 0.9126], ["O", "1a", 0.6768, 0.8032, 0.4516], ["O", "1a", 0.7022, 0.8022, 0.866], ["O", "1a", 0.8124, 0.7839, 0.1544], ["O", "1a", 0.8583, 0.3066, 0.7039], ["F", "1a", 0.3155, 0.8264, 0.6638], ["F", "1a", 0.3424, 0.2872, 0.204], ["F", "1a", 0.3559, 0.3251, 0.6185], ["F", "1a", 0.7217, 0.3029, 0.4158], ["F", "1a", 0.845, 0.2766, 0.1199]], "relaxed_in": "r²SCAN+U (U = 1 eV on V)", "before_relaxation": {"source": "a calculated one from the Alexandria database", "space_group": "P1", "cell": {"a": 5.241, "b": 5.326, "c": 9.086, "alpha": 106.34, "beta": 90.44, "gamma": 119.07}, "sites": [["V", "1a", 0, 0, 0], ["V", "1a", 0.2164, 0.5041, 0.7848], ["V", "1a", 0.5045, 0.0031, 0.5065], ["V", "1a", 0.7708, 0.5658, 0.265], ["O", "1a", 0.1863, 0.8026, 0.3783], ["O", "1a", 0.1976, 0.8179, 0.9329], ["O", "1a", 0.205, 0.3122, 0.9111], ["O", "1a", 0.684, 0.816, 0.4394], ["O", "1a", 0.6913, 0.7926, 0.8703], ["O", "1a", 0.8381, 0.7816, 0.1489], ["O", "1a", 0.8692, 0.3127, 0.6904], ["F", "1a", 0.3442, 0.8243, 0.66], ["F", "1a", 0.3515, 0.2931, 0.1929], ["F", "1a", 0.362, 0.3164, 0.6246], ["F", "1a", 0.7079, 0.3121, 0.4128], ["F", "1a", 0.8489, 0.2675, 0.1255]]}}, "values": {"formation_energy_eV_per_atom": -2.567, "energy_above_hull_meV_per_atom": 7, "band_gap_eV": 0.91, "gap_is_direct": false, "least_direct_gap_eV": 0.93, "density_g_per_cm3": 3.5, "volume_Å3_per_atom": 12.19, "magnetic_order": "antiferromagnetic", "kind_of_order_is_decided_in_this_method": true, "net_moment_μB_per_formula_unit": 0.0, "dimensions_of_bonding": 3, "is_polar": true, "nearest_neighbours_Å": {"V–O": 1.61, "V–F": 1.85}, "neighbours": {"V1": "4 O at 1.61 to 1.96 Å and 2 F at 2.02 and 2.13 Å [VO₄F₂ octahedron, uneven bonds, angles 78 to 103°]", "V2": "4 O (3 at 1.61 to 1.86 and 1 at 2.20 Å) and 2 F at 1.86 and 2.13 Å [VO₄F₂ octahedron, uneven bonds, angles 78 to 104°]", "V3": "3 O (1 at 1.64, 1 at 1.65 and 1 at 2.15 Å, the nearest two 103° apart) and 3 F (1 at 1.85, 1 at 1.87 and 1 at 2.17 Å) [VO₃F₃ octahedron, uneven bonds, angles 78 to 103°]", "V4": "3 O (1 at 1.64, 1 at 1.95 and 1 at 1.97 Å) and 3 F (1 at 1.88, 1 at 1.91 and 1 at 2.10 Å) [VO₃F₃ octahedron, uneven bonds, angles 82 to 100°]", "O1, O4, O6 and O7": "2 V (1 at 1.61 to 1.65 and 1 at 1.95 to 2.15 Å) (143 to 164° apart)", "O2 and O3": "2 V at 1.69 to 1.87 Å (145° apart)", "O5": "2 V at 1.61 and 2.20 Å (153° apart)", "F1, F2, F3 and F4": "2 V (1 at 1.85 to 1.88 and 1 at 2.10 to 2.17 Å) (143 to 153° apart)", "F5": "2 V at 1.91 and 2.02 Å (169° apart)"}, "shortest_distances_of_other_pairs_Å": {"V–V": 3.39}, "lowest_mixture_of_other_formulas": [{"formula": "V2O3F4", "space_group": "C2/c", "share_of_atoms": 0.422, "formation_energy_eV_per_atom": -2.61, "structure_is_from": "our own calculations"}, {"formula": "V2O5", "space_group": "P4/n", "share_of_atoms": 0.328, "formation_energy_eV_per_atom": -2.296, "structure_is_from": "our own calculations"}, {"formula": "VOF2", "space_group": "Cc", "share_of_atoms": 0.25, "formation_energy_eV_per_atom": -2.88, "structure_is_from": "our own calculations"}], "energy_above_that_mixture_meV_per_atom": 7}, "notes_on_the_results": {"notes": ["Through their 4 O and 2 F, V1 and V2 each share corners with 6 V (V–O/F–V 143 to 169°). Through their 3 O and 3 F, V3 and V4 each share corners with 6 V (V–O/F–V 143 to 169°).", "The V₂O₅ in the mixture lies 11 meV per atom below a measured form, which is in space group Pmmn (COD 2020756).", "Another structure of this formula, one from the Materials Project in space group P1 too, lies 4 meV per atom above the crystal, which counts as a tie, and has nearly the same volume.", "Occupations of the d shells' natural orbitals, out of 1 for each spin, with U = 1 eV on V: V1, 0.37, 0.33, 0.31, 0.30, 0.25 in both spins; V2, 0.37, 0.33, 0.31, 0.30, 0.25 in both spins; V3, majority 0.36 × 2, 0.30, 0.28, 0.25 and minority 0.38, 0.33, 0.30, 0.29, 0.25; V4, majority 0.95, 0.34, 0.28, 0.26, 0.23 and minority 0.29, 0.23, 0.21, 0.20, 0.10.", "The electrons with a U may settle in several states, and this is the lowest that a search found in this cell."]}, "run_times": {"relaxation_and_ground_state": ["The learned potential PET-OMat, first guess at the structure, which DFT may not use (16 atoms): 13 s on 4 vCPUs (AMD EPYC).", "r²SCAN+U single point, 19 runs: from 8 s (16 atoms, 80 k-points, spin-polarised, light settings) to 44 s (32 atoms, 112 k-points, spin-polarised) on 16 vCPUs (AMD EPYC), summing to 7.0 min.", "r²SCAN+U single point (16 atoms, 75 k-points, light settings): 18 s on 4 vCPUs (AMD EPYC).", "r²SCAN+U search for the lowest filling of the orbitals, 2 runs (spin-polarised, light settings): 22 s (16 atoms, 18 k-points) and 22 s (32 atoms, 8 k-points) on 4 vCPUs (AMD EPYC).", "r²SCAN+U relaxation, 4 runs (16 atoms): from 21 s (108 k-points, 9 steps) to 66 s (500 k-points, 6 steps) on 16 vCPUs (AMD EPYC), summing to 3.0 min.", "r²SCAN+U single point with band energies, 2 runs (32 atoms, 112 k-points, spin-polarised): 1.7 min (bands at 98 k-points) and 2.2 min (bands at 185 k-points) on 16 vCPUs (AMD EPYC).", "Together these used 3.8 vCPU-hours."]}}